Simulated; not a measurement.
{"formula": "Tl3CuTe2Se6", "space_group": "C2/m", "property": "relaxed structure and formation energy", "method": {"name": "r²SCAN+rVV10", "program": "our DFT code"}, "notes": ["In our tests the cohesive energies of 22 transition metals missed by 0.4 eV per atom on average, and a compound carries its elements' errors in proportion.", "Without spin–orbit coupling, which lowers free atoms of Tl, Pb, Bi and Po, the cohesive energy is too high.", "The states at the Fermi level are averaged over about 0.1 eV.", "A label such as Tl1 counts that element's sites, in the structure's order.", "The formation energy is relative to hcp Tl, fcc Cu, trigonal Te and trigonal Se.", "Our list of phases has no other structure of this formula, so none was compared.", "r²SCAN+rVV10 puts Cu's and Ag's filled d levels too high, so such a compound's gap is typically 0.6 to 1.1 eV too narrow, and can close."], "structure": {"cell": {"a": 7.027, "b": 12.141, "c": 7.715, "beta": 107.57}, "sites": [["Tl", "2a", 0, 0, 0], ["Tl", "4g", 0, 0.3282, 0], ["Cu", "2d", 0, 0.5, 0.5], ["Te", "4h", 0, 0.1652, 0.5], ["Se", "4i", 0.2532, 0, 0.7021], ["Se", "8j", 0.2244, 0.3431, 0.7043]], "relaxed_in": "r²SCAN+rVV10", "before_relaxation": {"source": "a calculated one from the Alexandria database", "space_group": "C2/m", "cell": {"a": 7.144, "b": 12.351, "c": 7.813, "beta": 107.62}, "sites": [["Tl", "2a", 0, 0, 0], ["Tl", "4g", 0, 0.3274, 0], ["Cu", "2d", 0, 0.5, 0.5], ["Te", "4h", 0, 0.1653, 0.5], ["Se", "4i", 0.2528, 0, 0.6982], ["Se", "8j", 0.2226, 0.3432, 0.7]]}}, "values": {"formation_energy_eV_per_atom": -0.184, "energy_above_hull_meV_per_atom": 61, "cohesive_energy_eV_per_atom": 2.88, "band_gap_eV": 0.0, "states_at_fermi_level_per_eV_per_atom": 0.06, "unenhanced_sommerfeld_coefficient_mJ_per_K2_per_mol_of_atoms": 0.13, "density_g_per_cm3": 7.44, "volume_Å3_per_atom": 26.15, "magnetic_order": "none", "formation_energy_with_spin_orbit_eV_per_atom": -0.152, "band_gap_with_spin_orbit_eV": 0.0, "states_at_fermi_level_with_spin_orbit_per_eV_per_atom": 0.07, "dimensions_of_bonding": 3, "is_polar": false, "nearest_neighbours_Å": {"Cu–Se": 2.66, "Te–Se": 2.82, "Tl–Se": 3.15}, "neighbours": {"Tl1": "6 Se (4 at 3.15 and 2 at 3.30 Å) [TlSe₆ octahedron, angles 74 to 106°]", "Tl2": "6 Se (2 at 3.15, 2 at 3.20 and 2 at 3.26 Å) [TlSe₆ octahedron, angles 74 to 103°]", "Cu": "6 Se at 2.66 Å [CuSe₆ octahedron]", "Te": "6 Se (2 at 2.82, 2 at 2.84 and 2 at 2.85 Å) [TeSe₆ octahedron, angles 82 to 95°]", "Se1": "1 Cu at 2.66 Å, 2 Te at 2.82 Å and 3 Tl (2 at 3.20 and 1 at 3.30 Å)", "Se2": "1 Cu at 2.66 Å, 2 Te at 2.84 and 2.85 Å and 3 Tl (2 at 3.15 and 1 at 3.26 Å)"}, "shortest_distances_of_other_pairs_Å": {"Tl–Tl": 3.98}, "lowest_mixture_of_other_formulas": [{"formula": "Tl2TeSe3", "space_group": "Pnma", "share_of_atoms": 0.692, "formation_energy_eV_per_atom": -0.279, "structure_is_by_analogy": true}, {"formula": "CuSe2", "space_group": "Pnnm", "share_of_atoms": 0.135, "formation_energy_eV_per_atom": -0.147, "structure_is_from": "the Materials Project"}, {"formula": "TlCu2Se2", "space_group": "I4/mmm", "share_of_atoms": 0.096, "formation_energy_eV_per_atom": -0.312, "structure_is_from": "the Materials Project"}, {"formula": "Te2Se", "space_group": "C2", "share_of_atoms": 0.077, "formation_energy_eV_per_atom": -0.019, "structure_is_from": "our own calculations"}], "energy_above_that_mixture_meV_per_atom": 61}, "notes_on_the_results": {"notes": ["DFT reaches this structure both by itself and after a learned potential has taken the relaxation's first steps. No distortion of lower symmetry was looked for, except any that an order of spins or orbitals brings, so the crystal may be unstable against one.", "The values with spin–orbit coupling rest on a further run, with no atom moved. All the others leave it out. In our tests on six compounds, our DFT code and VASP differed by 0.01 eV per atom on average in the coupling's effect on the formation energy. The coupling's change in the states at the Fermi level is only rough, above all near a band's edge, since its tetrahedra aren't corrected for the bands' curvature. The states vary steeply with energy near the Fermi level, so their average can be far from the density at that level itself.", "The hull is built from a list of measured and predicted phases of these elements, in the same method. Most of those were relaxed by a learned potential and then loosely by DFT, which in a few left the potential's cell as it was. Where a further search of such a phase's structure and magnetic order ended lower and lowers the hull, that result counts.", "Through its 6 Se, each Tl shares edges with 6 Tl, 2 Cu and 4 Te, and corners with 2 Cu and 4 Te. Through its 6 Se, Cu shares edges with 6 Tl and 6 Te, and corners with 6 Tl. Through its 6 Se, Te shares edges with 6 Tl, 3 Cu and 3 Te, and corners with 6 Tl.", "No lower state came from starting with parallel spins.", "It has no gap, as the valence and conduction bands overlap, by at least 0.24 eV.", "With spin–orbit coupling it has no gap, as the valence and conduction bands overlap by at least 0.22 eV. Without it there is none, as they overlap by at least 0.24 eV. The two overlaps come from different k-points, so a change in them needn't all be the coupling's."], "on_the_method": {"known_error": "On compounds with a large volume per atom in our tests, it missed measured formation enthalpies by 0.06 eV per atom and volumes by 1.7% on average. Its competing phases and elements may have used any of our builds. Put on one zero, their energies agreed within 0.13 meV per atom in nine of ten, but about one magnetic run in fifty ended in another state."}}, "run_times": {"relaxation_and_ground_state": ["The learned potential PET-MAD, first guess at the structure, which DFT may not use (12 atoms): 13 s on 4 vCPUs (Intel Xeon).", "Our DFT code, r²SCAN+rVV10 single point, 2 runs (12 atoms, 30 k-points, spin-polarised): 31 to 50 s each on 4 vCPUs (Intel Xeon).", "Our DFT code, r²SCAN+rVV10 single point, 3 runs (12 atoms, 5×5×5 k-mesh, light settings): from 9 s to 20 s (spin-polarised) on 16 vCPUs (Intel Xeon), summing to 44 s.", "Our DFT code, r²SCAN+rVV10 relaxation, 4 runs (12 atoms): from 10 s (48 k-points, 3 steps) to 50 s (294 k-points, 6 steps) on 16 vCPUs (Intel Xeon), summing to 1.8 min.", "Our DFT code, r²SCAN+rVV10 single point with band energies, 3 runs (12 atoms, 180 k-points): from 15 s (bands at 33 k-points) to 23 s (bands at 226 k-points) on 16 vCPUs, summing to 54 s.", "Our DFT code, r²SCAN+rVV10 single point with density of states (12 atoms, 63 k-points, 504-point k-mesh for the density of states): 18 s on 16 vCPUs (AMD EPYC).", "Our DFT code, r²SCAN+rVV10+SOC single point with density of states (12 atoms, 63 k-points, 504-point k-mesh for the density of states): 85 s on 16 vCPUs (Intel Xeon).", "Our DFT code, r²SCAN+rVV10+SOC single point with band energies (12 atoms, 63 k-points, bands at 11 k-points): 32 s on 16 vCPUs (Intel Xeon).", "Together these used 97 vCPU-minutes."]}}